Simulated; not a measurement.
{"material": "Fm-3m Ir₂P(111) on Pm-3m YAg(111)", "family": "joints between two conductors", "design": {"substrate": "YAg", "film": "Ir2P", "fit": 1}, "method": "One abrupt interface between two stoichiometric slabs in vacuum, at 0 K, with the film strained to the substrate. Indices are on the axes of each space group's standard setting. Each crystal was relaxed beforehand in r²SCAN+rVV10 in VASP. The learned potential PET-MAD ranked its faces and endings, and with D3 chose the arrangement, and but for magnetic metals and some other magnets set the film's thinning and inner displacements and each slab's far face, which DFT holds as they are. r²SCAN+rVV10 in our DFT code (PAW, 480 eV, dipole correction) relaxed up to 6 Å on each side of the interface, and the same atoms of each slab alone, for up to three pairs of endings. The values are those of the pair with the highest work of separation less the cost of its two cuts, which is the potential's less what the bare slabs gain in DFT.", "check_against_measurements": {"summary": "The works were compared with published values for 30 pairs. The 6 pairs of solid elements, whose values rest on estimated surface energies, were 0.27 J/m² off (root mean square), but the 24 of a metal on a carbide, nitride or boride, mostly measured as liquid drops and then raised by 28% (the median by which the solid metals' calculated surface energies exceed their liquids' measured surface tensions), were 1.3 J/m² too high on average, and their differences hardly beat predicting none (1.15 against 1.26 J/m²). The work functions of 41 faces, nearly all of elements, were 0.31 eV off, and 0.11 eV too low on average. Works between other compounds, and the distance, are unchecked. About a fifth of the library was added after this comparison: most of its magnets, ordered alloys and semimetals, every crystal of over 24 atoms, and those with Pr, Nd or a noble gas.", "properties": {"work of separation": {"bar": "missed, with an error in a change of 1.18 J/m², against a bar of 0.45 and 1.44 for predicting no change", "least_change_taken_as_resolved": "1.45 J/m²"}, "contact potential": {"bar": "missed, with an error in a change of 0.41 eV, against a bar of 0.30 and 0.82 for predicting no change", "least_change_taken_as_resolved": "0.45 eV"}}}, "warnings": ["Nothing tests how far the two crystals would react in time, or whether this interface could be grown. Other faces, endings or oxygen contents can give very different values."], "caution": "Some of these results are doubtful; see the notes after them.", "substrate": {"formula": "YAg", "space_group": "Pm-3m", "lattice_lengths_A": [3.61, 3.61, 3.61], "face": "(111)", "cells_in_the_ending": 1, "outer_planes_before_relaxing": "Y, Ag at 1.0 Å, Y at 2.1 Å", "on_the_relaxed_bare_face": "each element's outermost atom lies at a depth of 0.0 Å for Y and 1.0 Å for Ag", "bare_work_function_eV": 2.65}, "film": {"formula": "Ir2P", "space_group": "Fm-3m", "lattice_lengths_A": [5.531, 5.531, 5.531], "face": "(111)", "cells_in_the_ending": 1, "outer_planes_before_relaxing": "Ir, P at 0.8 Å, Ir at 1.6 Å", "on_the_relaxed_bare_face": "each element's outermost atom lies at a depth of 0.0 Å for Ir and 0.7 Å for P", "note": "The lattice lengths are the unstrained crystal's, and the bare levels the strained film's.", "bare_work_function_eV": 5.0}, "fit": "7 cells of Ir₂P(111) on 4 of YAg(111), with [3-1-2] along [10-1], in 90.3 Å² and 132 atoms; the film is strained by −1.3% and −1.3% in the plane and +2.1% along its normal", "values": {"work_of_separation_J_per_m2": 3.23, "shortest_distance_across_A": 2.62, "contact_potential_eV": 2.35}, "standard_errors": {}, "definitions": {"work_of_separation_J_per_m2": "The energy to part the interface into two relaxed slabs, with the film still strained.", "shortest_distance_across_A": "The shortest distance between an atom of the substrate and one of the film.", "contact_potential_eV": "The film's work function less the substrate's, on the bare faces that join."}, "search": ["the learned potential PET-MAD, with D3's dispersion, relaxed 32 placings of 2 pairs of endings, and has a work of separation of 3.36 J/m² for this one", "YAg ends, before relaxing and in one cell of its face, in Y, Ag at 1.0 Å, Y at 2.1 Å", "Ir₂P ends, before relaxing and in one cell of its face, in Ir, P at 0.8 Å, Ir at 1.6 Å"], "other_endings": ["in the same DFT with YAg ending in Ag, Y at 1.0 Å, Ag at 2.1 Å, which ranks 0.26 J/m² behind: contact potential +1.60 eV and work of separation 2.97 J/m², with a bare work function of 3.40 eV for YAg and P–Ag nearest across (its joined cell's furthest atom, of Ag, moved 1.02 Å)"], "bonding": "shortest distance across 2.62 Å (Ir–Y, the film's atom first); contacts within 1.17 times their covalent radii and 0.7 Å of both atoms' shortest: Ir–Y 21.0 per nm² at 2.62–3.41 Å, P–Y 11.1 per nm² at 2.78–3.41 Å, Ir–Ag 7.8 per nm² at 2.93–3.04 Å", "structure": {"cell_A": [[10.211, 0.0, 0.0], [-5.105, 8.843, 0.0], [0.0, 0.0, 38.4]], "symbols": "Ag Y Ag Y Ag Y Ag Y Ag Y Ag Y Ag Y Ag Y Ag Y Ag Y Ag Y Ag Y Ag Y Ag Y Ag Y Ag Y Ag Y Ag Y Ag Y Ag Y Ag Y Ag Y Ag Y Ag Y Ir P Ir Ir P Ir Ir P Ir Ir P Ir Ir P Ir Ir P Ir Ir P Ir Ir P Ir Ir P Ir Ir P Ir Ir P Ir Ir P Ir Ir P Ir Ir P Ir Ir P Ir Ir P Ir Ir P Ir Ir P Ir Ir P Ir Ir P Ir Ir P Ir Ir P Ir Ir P Ir Ir P Ir Ir P Ir Ir P Ir Ir P Ir Ir P Ir", "substrate_atoms": 48, "positions_from_the_learned_potential_A": [[0.0, 2.95, 7.2], [2.55, 1.48, 7.91], [10.21, 0.0, 8.96], [-0.0, 2.95, 10.04], [2.55, 1.48, 10.98], [0.0, 0.0, 12.08], [0.0, 2.95, 13.12], [2.36, 1.61, 14.37], [5.1, 8.64, 15.21], [0.01, 2.95, 18.11], [2.52, 1.35, 17.52], [4.62, 8.23, 18.3], [-2.55, 7.38, 7.2], [-0.0, 5.9, 7.91], [7.65, 4.42, 8.96], [-2.56, 7.37, 10.04], [-0.0, 5.9, 10.98], [-2.55, 4.42, 12.08], [-2.55, 7.37, 13.12], [-0.01, 5.66, 14.38], [7.48, 4.53, 15.21], [-2.44, 7.48, 16.11], [0.15, 5.92, 17.53], [-2.83, 5.14, 18.3], [5.11, 2.95, 7.2], [7.66, 1.48, 7.91], [5.1, 0.0, 8.96], [5.1, 2.95, 10.04], [7.65, 1.48, 10.98], [5.11, -0.0, 12.08], [5.11, 2.95, 13.12], [7.87, 1.58, 14.38], [-0.01, 8.84, 14.96], [5.15, 2.79, 16.11], [7.57, 1.58, 17.53], [5.11, 0.0, 18.08], [2.55, 7.38, 7.2], [5.1, 5.9, 7.91], [2.55, 4.42, 8.96], [2.55, 7.37, 10.04], [5.1, 5.9, 10.98], [2.55, 4.42, 12.08], [2.55, 7.37, 13.12], [5.1, 5.89, 13.95], [2.72, 4.51, 15.23], [2.4, 7.41, 16.11], [5.11, 5.9, 16.7], [3.33, 4.31, 18.3], [-2.91, 5.48, 31.2], [2.92, 6.32, 30.51], [5.11, 5.9, 29.59], [2.92, 6.32, 28.03], [5.11, 5.9, 27.19], [-2.91, 5.47, 26.38], [5.11, 5.9, 24.77], [-2.92, 5.47, 23.96], [2.95, 6.34, 23.1], [-2.96, 5.42, 21.47], [-3.53, 7.54, 20.56], [5.11, 5.89, 19.84], [3.66, 4.21, 31.2], [-0.72, 5.06, 30.51], [1.47, 4.63, 29.59], [-0.72, 5.05, 28.03], [1.46, 4.63, 27.19], [3.65, 4.21, 26.38], [1.46, 4.64, 24.74], [3.65, 4.23, 23.96], [-0.74, 5.06, 23.09], [3.64, 4.28, 21.48], [2.9, 6.43, 20.56], [1.33, 4.76, 19.96], [6.57, 1.69, 31.2], [2.2, 2.53, 30.51], [4.38, 2.11, 29.59], [2.19, 2.53, 28.03], [4.38, 2.11, 27.19], [6.57, 1.68, 26.38], [4.37, 2.12, 24.77], [6.57, 1.7, 23.97], [2.21, 2.54, 23.09], [6.51, 1.66, 21.58], [5.76, 3.72, 20.57], [4.31, 2.08, 19.83], [0.01, 2.95, 31.2], [5.84, 3.79, 30.51], [8.03, 3.37, 29.59], [5.84, 3.79, 28.03], [8.03, 3.37, 27.19], [0.01, 2.95, 26.38], [8.03, 3.36, 24.74], [0.01, 2.95, 23.94], [5.81, 3.8, 23.1], [0.01, 2.94, 21.51], [-0.86, 4.99, 20.67], [7.99, 3.18, 19.96], [2.93, 0.42, 31.2], [8.76, 1.27, 30.51], [0.74, 0.84, 29.59], [8.76, 1.26, 28.03], [0.73, 0.84, 27.19], [2.92, 0.42, 26.38], [0.74, 0.84, 24.74], [2.91, 0.41, 23.97], [8.76, 1.25, 23.09], [2.97, 0.38, 21.57], [2.22, 2.67, 20.67], [0.92, 0.9, 19.95], [0.74, 6.74, 31.2], [-3.64, 7.58, 30.51], [-1.45, 7.16, 29.59], [-3.64, 7.58, 28.03], [-1.45, 7.16, 27.19], [0.74, 6.74, 26.38], [-1.46, 7.14, 24.77], [0.75, 6.74, 23.97], [-3.63, 7.55, 23.1], [0.75, 6.8, 21.57], [5.11, 0.0, 20.89], [-1.39, 7.11, 19.82], [4.38, 8.0, 31.2], [5.11, 0.0, 30.51], [2.2, 8.42, 29.59], [5.11, 0.0, 28.03], [2.19, 8.42, 27.19], [4.38, 8.0, 26.38], [2.22, 8.43, 24.77], [4.39, 8.0, 23.96], [0.01, 8.84, 23.24], [4.45, 7.98, 21.47], [8.89, 1.17, 20.66], [2.2, 8.5, 19.83]], "relaxed_positions_A": [[0.0, 2.95, 7.2], [2.55, 1.48, 7.91], [10.21, 0.0, 8.96], [-0.0, 2.95, 10.04], [2.55, 1.48, 10.98], [0.0, 0.0, 12.08], [0.0, 2.95, 13.12], [2.4, 1.58, 14.34], [5.12, 8.65, 15.2], [-0.01, 2.95, 18.14], [2.47, 1.34, 17.54], [4.69, 8.29, 18.28], [-2.55, 7.38, 7.2], [-0.0, 5.9, 7.91], [7.65, 4.42, 8.96], [-2.56, 7.37, 10.04], [-0.0, 5.9, 10.98], [-2.55, 4.42, 12.08], [-2.55, 7.37, 13.12], [-0.0, 5.69, 14.36], [7.5, 4.51, 15.21], [-2.45, 7.47, 16.14], [0.17, 5.92, 17.55], [-2.83, 5.07, 18.29], [5.11, 2.95, 7.2], [7.66, 1.48, 7.91], [5.1, 0.0, 8.96], [5.1, 2.95, 10.04], [7.65, 1.48, 10.98], [5.11, 0.0, 12.08], [5.11, 2.95, 13.12], [7.83, 1.57, 14.35], [-0.0, 8.85, 14.93], [5.15, 2.81, 16.15], [7.57, 1.6, 17.55], [5.1, 0.0, 18.06], [2.55, 7.38, 7.2], [5.1, 5.9, 7.91], [2.55, 4.42, 8.96], [2.55, 7.37, 10.04], [5.1, 5.9, 10.98], [2.55, 4.42, 12.08], [2.55, 7.37, 13.12], [5.11, 5.89, 13.96], [2.72, 4.52, 15.21], [2.41, 7.42, 16.14], [5.1, 5.91, 16.72], [3.25, 4.35, 18.28], [-2.92, 5.47, 31.24], [2.92, 6.31, 30.55], [5.1, 5.89, 29.62], [2.92, 6.31, 28.06], [5.1, 5.89, 27.22], [-2.92, 5.47, 26.41], [5.11, 5.89, 24.8], [-2.93, 5.46, 23.98], [2.96, 6.34, 23.13], [-3.0, 5.43, 21.46], [-3.54, 7.53, 20.56], [5.11, 5.9, 19.76], [3.65, 4.21, 31.24], [-0.73, 5.05, 30.55], [1.46, 4.63, 29.62], [-0.73, 5.05, 28.06], [1.46, 4.63, 27.22], [3.64, 4.21, 26.41], [1.45, 4.63, 24.76], [3.65, 4.22, 23.99], [-0.76, 5.08, 23.09], [3.65, 4.3, 21.46], [2.92, 6.42, 20.56], [1.31, 4.76, 19.99], [6.56, 1.68, 31.24], [2.19, 2.52, 30.55], [4.38, 2.1, 29.62], [2.19, 2.52, 28.06], [4.37, 2.1, 27.22], [6.56, 1.68, 26.41], [4.37, 2.12, 24.8], [6.56, 1.69, 23.98], [2.22, 2.54, 23.08], [6.47, 1.65, 21.57], [5.75, 3.73, 20.58], [4.31, 2.09, 19.78], [0.0, 2.94, 31.24], [5.83, 3.79, 30.55], [8.02, 3.37, 29.62], [5.83, 3.79, 28.06], [8.02, 3.37, 27.22], [-0.0, 2.94, 26.41], [8.03, 3.36, 24.76], [0.0, 2.95, 23.95], [5.8, 3.8, 23.12], [-0.0, 2.95, 21.54], [-0.88, 5.01, 20.7], [7.99, 3.17, 20.01], [2.92, 0.42, 31.24], [8.75, 1.26, 30.55], [0.73, 0.84, 29.62], [8.75, 1.26, 28.06], [0.73, 0.84, 27.22], [2.91, 0.42, 26.41], [0.74, 0.85, 24.76], [2.91, 0.41, 23.98], [8.75, 1.22, 23.09], [3.0, 0.36, 21.56], [2.23, 2.68, 20.69], [0.92, 0.91, 20.01], [0.73, 6.73, 31.24], [-3.65, 7.58, 30.55], [-1.46, 7.16, 29.62], [-3.65, 7.58, 28.06], [-1.46, 7.16, 27.22], [0.73, 6.73, 26.41], [-1.46, 7.14, 24.8], [0.75, 6.73, 23.99], [-3.63, 7.54, 23.12], [0.76, 6.83, 21.58], [5.11, -0.01, 20.84], [-1.39, 7.1, 19.79], [4.38, 8.0, 31.24], [5.1, -0.0, 30.55], [2.19, 8.42, 29.62], [5.1, -0.0, 28.06], [2.18, 8.42, 27.22], [4.37, 8.0, 26.41], [2.21, 8.42, 24.8], [4.4, 8.0, 23.98], [-0.0, 8.84, 23.26], [4.46, 7.95, 21.46], [8.86, 1.15, 20.7], [2.21, 8.49, 19.79]], "largest_force_eV_per_A": 0.032}, "notes_on_the_results": {"warnings": ["The joined cell has rearranged, moving an atom of Y in YAg by 1.9 Å, and another search could end elsewhere.", "The crystals have begun to react or mix, and the values include that. These atoms have lost at least half of their shortest bonds to their own crystal, and are bonded to the other: 1 Y of YAg (from Ag to Ir)."]}, "run_times": ["structure search with the learned potential PET-MAD and D3 (132 atoms): 216 s on 16 vCPUs (Intel Xeon).", "r²SCAN+rVV10 relaxation of a slab in our DFT code, 5 runs (48 to 132 atoms): 52 to 300 s each on 16 vCPUs (Intel Xeon).", "r²SCAN+rVV10 single point of a slab in our DFT code, 2 runs (132 atoms): 189 to 301 s each on 60 vCPUs (Intel Xeon).", "r²SCAN+rVV10 single point of a slab in our DFT code, 3 runs (48 to 84 atoms): 77 to 118 s each on 16 vCPUs (Intel Xeon)."]}